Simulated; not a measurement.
{"formula": "C2H4K2N2O5", "space_group": "P2_1/c", "property": "point defect", "of": {"defect": "S on O's site", "site": ["O", "4e", 0.2665, 0.5366, 0.2054]}, "method": {"name": "r²SCAN+rVV10 supercell at one k-point, searched from several starting structures in PBEsol, corrected for its size, and set against HSE06's band edges", "program": "VASP 6.6.1, with our DFT code for the band edges and the permittivity, and pydefect 0.10.1 for the correction"}, "notes": ["An electron that might trap itself beside it wasn't sought. Only the nearest neighbours are listed, so longer bonds may be left out.", "The remaining notes are on the crystal's structure and ground state.", "The gap in r²SCAN+rVV10 is typically 20 to 30% too narrow, by our tests."], "caution": "Some of these results are doubtful; see the notes after them.", "structure": {"cell": {"a": 7.73, "b": 13.367, "c": 7.045, "beta": 109.96}, "sites": [["K", "4e", 0.1192, 0.0286, 0.3225], ["K", "4e", 0.1868, 0.7376, 0.22], ["C", "4e", 0.1841, 0.1896, 0.7397], ["C", "4e", 0.3493, 0.1236, 0.8556], ["O", "4e", 0.0381, 0.1482, 0.6319], ["O", "4e", 0.1916, 0.595, 0.5137], ["O", "4e", 0.2086, 0.2176, 0.2639], ["O", "4e", 0.2665, 0.5366, 0.2054], ["O", "4e", 0.4444, 0.6596, 0.0305], ["N", "4e", 0.2594, 0.5067, 0.5222], ["N", "4e", 0.2959, 0.0199, 0.8635], ["H", "4e", 0.4089, 0.1508, 1.0101], ["H", "4e", 0.4176, 0.6055, 0.1094], ["H", "4e", 0.4524, 0.1261, 0.7814], ["H", "4e", 0.4279, 0.1806, 0.3941]], "relaxed_in": "r²SCAN+rVV10", "starting_structure": "a measured one from the Crystallography Open Database"}, "values": {"stable_charges": null, "transition_levels": null, "formation_energy_with_fermi_level_at_valence_band_top_eV": null, "formation_energy_with_fermi_level_in_mid_gap_eV": null}, "ground_state": {"method": "r²SCAN+rVV10", "program": "our DFT code", "energy_above_hull_meV_per_atom": 331, "magnetic_order": "none"}, "notes_on_the_results": {"notes": ["Charges from +2 to −2 were calculated, in a supercell of 120 atoms whose images lie 8.5 Å apart. There, at one mean-value k-point, away from Γ, VASP relaxed 19 defect structures with PBEsol, and then, with r²SCAN+rVV10, the best at each charge that the defect held. A relaxation stops, often at its first step in the second functional, once it is predicted to gain under 4 meV more in the first or 8 meV in the second, and that gain is counted. One that runs out of steps may have up to 50 meV left. The size correction (after Kumagai and Oba) uses a static permittivity of 4.5 to 5.5 by axis. Of three sites it is on the one that is lowest at a charge of 0, by 0.04 and 1.12 eV in PBEsol. Its other charges were started only there, and on another site its levels may differ. Of the five sites that O has, only three were calculated.", "The band edges are HSE06's, by our DFT code, 4.5 eV apart. Aligned by the mean electrostatic potential, HSE06's valence-band top lies 0.56 eV below r²SCAN+rVV10's, and its conduction-band bottom 0.50 eV above r²SCAN+rVV10's, whose gap is 3.44 eV with the supercell's settings. Unless it is said below, a deep level stays put while those edges move, so its depth changes by that edge's shift.", "The defect's levels aren't settled, since at a charge of +2 and −2 a run didn't finish or didn't settle.", "The study goes on without counting those runs of the defect, so none of the numbers below is settled. That leaves no calculated state at a charge of −2, though one there may be stable. It may lie far lower, so any formation energy below may be far too high, and any charge beyond those that were calculated is a guess. As the Fermi level rises through the gap, the defect's charge goes from +1 to 0. (+1/0) lies 1.21 eV above the valence-band top and 3.30 eV below the conduction-band bottom: its hole traps itself on a single S (one with 1 N neighbour). That comes from the closed shell's own orbital, counted from the band edge, which avoids the self-interaction that spreads such a carrier. This level moves with that edge, so HSE06's shift is no part of its depth. In our tests a carrier that spreads this far over its neighbours came out 0.2 to 0.3 eV too deep in a cell of the usual size.", "At a charge of 0, it has 1 N at 1.69 Å, where O had 1 N at 1.30 Å, and lies 0.7 Å off the site, and one H atom has moved 2.1 Å away from the defect's site. At a charge of +1 the defect has the trapped hole. 42% of its orbital is on one S, with 20% in all on two O and 18% in all on two N nearby. The S's bond to N, of 1.69 Å, shortens by 0.02 Å. Farther out, one K at 3.60 Å moves most, by 0.26 Å outwards.", "Formation energy, not settled: 0.45 eV with the Fermi level in mid-gap (−0.76 eV at the valence-band top and 0.45 eV at the conduction-band bottom), with chemical potentials, counted from the elements at 0 K, of −0.90 eV for S and −2.31 eV for O, in equilibrium with solid K₂CO₃ from the Materials Project, solid KHCO₃ from the Materials Project, solid NH₄CH₂O₂N from the Materials Project, solid K₂C₃O₃N₃H and solid K₂SO₄ from the Materials Project. By these energies the crystal can't form from H₂, N₂ and O₂ at 1000 K and 1 bar (−0.71 eV for H, −1.03 eV for N and −1.10 eV for O), so, of the growths that its competing phases allow, the one that needs the least of those gases is taken, whether or not it is the best. Where the energy is below zero, the defect would form until it had moved the Fermi level. These energies put the crystal 329 meV per atom above its competing phases of other formulas, so it is taken as level with them, which narrows the chemical potentials' range or fixes them.", "At a charge of +1 the defect can capture an electron from the conduction-band bottom, which frees 3.30 eV. Its luminescence isn't settled, since its levels aren't, so these numbers are only for information. The atoms then move, by 3.6 amu^½ Å in mass-weighted distance, and give 0.85 eV to phonons, so the emission peaks at 2.44 eV. Of that relaxation, 0.36 eV is the correction for the cell's size, mostly for the ions' polarisation beyond it. The motion and its forces are only those within the cell. By the forces that set off that motion, the phonons' mean energy is 89 meV, and so the Huang–Rhys factor is 9.5. That makes the band 0.65 eV wide at half its height in the cold, and 0.67 eV at 300 K. The two states' parabolas cross 1.8 eV up, which is the classical barrier to capture without light. Any error in HSE06's gap passes into these energies.", "At a charge of +2 and −2 at least one starting structure didn't settle, or rearranged the whole cell, and is left out."], "on_the_method": {"known_error": "This sort of defect wasn't checked systematically, but donors' levels deeper than 0.1 eV were 0.4 eV from measured ones on average, and anion vacancies' 0.6 eV; formation energies were 0.5 eV off for Schottky and Frenkel pairs, nearly all in halides, and a like calculation of neutral oxygen vacancies was 0.8 eV off."}}, "run_times": {"this_property": ["Our DFT code, r²SCAN single point, 2 runs (60 atoms): 10 s (20 k-points) and 21 s (60 k-points) on 16 vCPUs (AMD EPYC).", "Our DFT code, r²SCAN single point with band energies, 3 runs (60 atoms): from 14 s (32 k-points, bands at 4 k-points) to 28 s (20 k-points, bands at 81 k-points) on 16 vCPUs (AMD EPYC), summing to 67 s.", "Our DFT code, HSE06 single point with band energies (60 atoms, 10 k-points, bands at 2 k-points): 2.9 min on 32 vCPUs (AMD EPYC).", "Our DFT code, r²SCAN DFPT Γ-point phonons, permittivity and Born charges with their ground state (60 atoms, 20 k-points, further k-points of its own for the field's response): 3.7 min on 16 vCPUs (AMD EPYC).", "pydefect, finite-size charge corrections, 28 runs: 2 to 14 s each on 4 vCPUs, summing to 2.6 min.", "Its runs, timed or not, include those on the perfect crystal, and any on an element, but not those behind its hull of competing phases."]}}